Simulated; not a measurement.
{"formula": "Rb2MgAt4", "space_group": "I4/mmm", "property": "refractive index and optical absorption", "method": {"name": "r²SCAN+rVV10 by independent particles, moved to HSE06's gap, without excitons, local fields, phonons or spin–orbit coupling", "program": "dft", "known_error": "In our tests on 54 crystals with direct gaps over 1.2 eV, it missed the refractive index measured below the gap by 3% on average, while Abbe numbers were about a quarter too high, and absorption near the edge was often only half the measured."}, "notes": ["The onsets share the error of HSE06's gap. We have no test against measurement on compounds of Po or At, and in our tests on 56 of Tl, Pb or Bi, HSE06 without spin–orbit coupling missed the measured gap by 0.5 eV on average, and was usually too wide.", "The remaining notes are on the crystal's structure and ground state.", "Nearly all the compounds of At from which the hull is built are copies of like elements' compounds, so a missing competing phase is likelier than usual.", "Spin–orbit coupling, left out unless a result names it, is strong in At. In our r²SCAN tests it raised four astatides' formation energies by 0.2 eV per At atom, lowered KAtF₄'s by as much, and narrowed the astatides' gaps by up to 0.9 eV.", "The gap in r²SCAN+rVV10 is typically 20 to 30% too narrow, by our tests.", "With spin–orbit coupling a gap in r²SCAN+rVV10 is usually too narrow, so it needn't be nearer the real one than the gap without."], "caution": "Some of these results are doubtful; see the notes after them.", "values": {"refractive_index_at_long_wavelengths": 1.98, "electronic_permittivity": 3.93, "refractive_index_at_589_nm": 2.08, "birefringence_at_long_wavelengths": 0.002, "birefringence_at_589_nm": 0.001, "abbe_number": 12, "onset_of_direct_absorption_at_1_per_μm_eV": 2.95, "onset_above_band_gap_eV": 0.33, "onset_of_direct_absorption_at_10_per_μm_eV": 4.22, "direct_absorption_at_589_nm_per_μm": 0, "efficiency_of_an_ideal_solar_cell_0.5_μm_thick_by_direct_absorption_percent": 4.5}, "structure": {"cell": {"a": 5.93, "c": 18.498}, "sites": [["Rb", "4e", 0, 0, 0.362], ["Mg", "2a", 0, 0, 0], ["At", "4c", 0, 0.5, 0], ["At", "4e", 0, 0, 0.1631]], "relaxed_in": "r²SCAN+rVV10", "starting_structure": "a guess, made by putting other elements into another crystal's structure, with its cell estimated from like compounds, by learned potentials and a fit to DFT's volumes"}, "ground_state": {"method": "r²SCAN+rVV10", "program": "dft", "energy_above_hull_meV_per_atom": 46, "magnetic_order": "none"}, "notes_on_the_results": {"notes": ["Every transition is moved up by 0.24 eV, which makes the least direct gap 2.92 eV, as in HSE06. The band gap in HSE06 is 2.62 eV, and without phonons nothing is absorbed between the two.", "The transition across r²SCAN+rVV10's least direct gap, at Γ, is allowed: its Kane energy 2|p|²/m is 3.9 eV, as a mean over polarisations (5.8 across c and 0.00 along c). That is summed over the 2 transitions within about 0.03 eV of the lowest. Another strong transition lies only 0.06 eV higher, and isn't counted.", "The polarisations' onsets lie close together: their spread, from where one reaches 1 per μm to where all do, is 0.05 eV.", "Up to 10 eV, the mean ε₂, smoothed, has a peak of 7.5 at 6.1 eV.", "Sunlight (AM1.5G) offers 4.8 mA/cm² above the band gap of 2.62 eV, of which a film 500 nm thick on a mirror, with no reflection at its front, absorbs 2.1. With only the radiative loss of a perfect absorber with that gap, a film's efficiency would be 4.5%.", "Spin–orbit coupling, which is left out, narrows the least direct gap by 0.87 eV, and may move the onsets by as much. The absorption at 589 nm could then be much stronger. The Abbe number would be lower, with the edge so near to blue light. A solar cell's efficiency could be far from this one.", "The remaining notes are on the crystal's structure and ground state.", "Another structure of this formula, one built by analogy with a form of Rb₂ZnI₄, in space group P2_1/m, lies 42 meV per atom below the crystal."]}, "run_times": {"this_property": ["HSE06 single point with band energies (7 atoms, 32 k-points, bands at 1 k-point): 65 s on 16 vCPUs (AMD EPYC).", "r²SCAN+rVV10 single point with independent-particle optics, 2 runs (7 atoms, 75 k-points): 34 s (1 k-point for the optics, 21 empty bands) and 2.8 min (54 empty bands) on 4 vCPUs (Intel Xeon).", "Together these used 31 vCPU-minutes."]}}